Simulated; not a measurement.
{"formula": "MgCdO2", "space_group": "R3m", "property": "point defect", "of": {"defect": "interstitial Cd"}, "method": {"name": "r²SCAN supercell at one k-point, searched from several starting structures in PBEsol, relaxed in VASP, given its energies by single points in our DFT code, corrected for its size, and set against HSE06's band edges", "program": "VASP 6.6.1 for the supercells' structures, with our DFT code for their energies, our DFT code for the band edges and the permittivity, and pydefect 0.10.1 for the correction", "known_error": "This sort of defect wasn't checked systematically, but donors' levels deeper than 0.1 eV were 0.4 eV from measured ones on average, and anion vacancies' 0.6 eV; formation energies were 0.5 eV off for Schottky and Frenkel pairs, nearly all in halides, and a like calculation of neutral oxygen vacancies was 0.8 eV off. All those tests but the oxygen vacancies' had VASP's energies for the supercells, and not our DFT code's. The cells weren't relaxed again in our DFT code, which would usually change the energies only slightly."}, "notes": ["Charges from +2 to 0 were calculated, in a supercell of 64 atoms whose images lie 9.6 Å apart. There, at one mean-value k-point, away from Γ, VASP relaxed 18 defect structures with PBEsol, and then, with r²SCAN, the best at each charge that the defect held. A relaxation stops, often at its first step in the second functional, once it is predicted to gain under 4 meV more in the first or 8 meV in the second, and that gain is counted. One that runs out of steps may have up to 50 meV left. The size correction (after Kumagai and Oba) uses a static permittivity of 7.1 to 8.0 by axis.", "Only its likeliest places were calculated, so a lower one may have been missed. Only the nearest neighbours are listed, so longer bonds may be left out.", "Each charge's spin was chosen at a k-point that splits degenerate levels, and in PBEsol unless another came close there, so a higher one may be the true one.", "The remaining notes are on the crystal's structure and ground state.", "The gap of an oxide of Zn, Cd, In or tetravalent Sn in r²SCAN is often half the real one."], "caution": "Some of these results are doubtful; see the notes after them.", "structure": {"cell": {"a": 3.37, "c": 17.02}, "sites": [["Mg", "3a", 0, 0, 0], ["Cd", "3a", 0, 0, 0.4965], ["O", "3a", 0, 0, 0.3676], ["O", "3a", 0, 0, 0.8858]], "relaxed_in": "r²SCAN", "starting_structure": "a calculated one from the Alexandria database"}, "values": {"host_band_gap_eV": 2.17, "stable_charges": [2, 1, 0], "further_charges_may_be_stable": true, "transition_levels": [{"charges": "+2/+1", "above_valence_band_eV": 1.93, "below_conduction_band_eV": 0.24, "kind": "shallow donor"}, {"charges": "+1/0", "above_valence_band_eV": 2.12, "below_conduction_band_eV": 0.06, "kind": "shallow donor"}], "formation_energy_with_fermi_level_at_valence_band_top_eV": {"+2": -2.06, "+1": -0.13, "0": 1.98}, "formation_energy_with_fermi_level_in_mid_gap_eV": 0.11, "growth_for_these_energies": {"favours_the_defect": "most", "chemical_potentials_from_elements_at_0_K_eV": {"Cd": 0.0}, "in_equilibrium_with": ["the phases into which the crystal would decompose, in its place", "elemental Cd"]}, "opposite_growth": {"chemical_potentials_from_elements_at_0_K_eV": {"Cd": -1.41}, "in_equilibrium_with": ["the phases into which the crystal would decompose, in its place", "O₂ gas at 1000 K and 1 bar", "solid CdO from the Materials Project"], "adds_to_formation_energy_eV": 1.41}}, "ground_state": {"method": "r²SCAN", "program": "our DFT code", "energy_above_hull_meV_per_atom": 153, "magnetic_order": "none"}, "notes_on_the_results": {"notes": ["Aligned by the mean electrostatic potential, HSE06's valence-band top lies 0.71 eV below r²SCAN's, and its conduction-band bottom 0.26 eV above r²SCAN's, whose gap is 1.20 eV with the supercell's settings. Unless it is said below, a deep level stays put while those edges move, so its depth changes by that edge's shift.", "The formation energies and levels are from single points in our DFT code with r²SCAN, at the same k-point, on the structures that VASP relaxed: the perfect cell's and the defect's at charges of +2, +1 and 0. The elements' energies are our DFT code's too, as the chemical potentials are. The structures, the spins, the orbitals that decide which states count and the band masses are VASP's. So are r²SCAN's own gap and band edges above.", "The level (+2/+1) is shallow: no deeper state of its electron was found by a search that began in PBEsol, and a hydrogen-like model with a calculated band mass of 0.26 free-electron masses binds it by roughly 0.24 eV. The level (+1/0) is shallow: no deeper state of its electron was found by a search that began in PBEsol, and a hydrogen-like model with a calculated band mass of 0.26 free-electron masses binds it by roughly 0.059 eV.", "At a charge of +2, it has 4 O at 2.14 to 2.47 Å, and one Mg atom has moved 2.4 Å away from it.", "These energies put the crystal 153 meV per atom above its competing phases of other formulas, so it is taken as level with them, which narrows the chemical potentials' range or fixes them.", "No run was made at a negative charge, since the search stops where PBEsol shows no level of the defect's own for more electrons, so such a state isn't ruled out. At charges of +2 and 0, seven of the structures began with this Cd exchanged with a nearby Mg, or in a further void, between cations. Low-lying results were relaxed at neighbouring charges too. The promising ones were relaxed with r²SCAN too, and were to count only where they lay over 0.05 eV below the best other structure. In VASP's runs with r²SCAN, those led to a lower structure than the rest of the search did, by 1.77 eV at +2. At +2 this Cd has taken the place of one Mg, and lies 0.36 Å from that site. So the defect is there really Cd on Mg's site, with an interstitial Mg 2.73 Å away. At +2 that Mg has 4 O at 1.89 to 1.92 Å. No barrier between the forms was calculated, so a higher one may persist, with other levels. With a shallow or a trapped carrier, the defect keeps the form that it has at the charge which binds that carrier. The distortions that might trap a carrier at +2 were sought only on the Cd and the atoms nearest it, which needn't include the displaced Mg. Once this Cd has the site of one Mg, and that atom lies about 3.7 Å away or more, the two are taken as separate defects, and aren't counted here. Those may together cost less.", "Where this defect's charge is +2, an atom has left its site, or a carrier lies some way off, so the defect has no clear centre. The size correction's point charge is then put at whichever of several places, among the defect's parts, makes the correction largest. One point charge describes so extended a defect only roughly, so that energy and its levels are less sure.", "O₂ is taken as no richer than at 1000 K and 1 bar, and all else is at 0 K. With the Fermi level less than 1.03 eV above the valence-band top its energy is below zero, so it would form until it had pushed the Fermi level back. No growth is in equilibrium with so unstable a crystal. Its own atoms' chemical potentials are on average 0.15 eV higher than those that are used, and one element's may be many times that, which would shift the formation energies, but not the levels.", "The remaining notes are on the crystal's structure and ground state.", "Another structure of this formula, one from OQMD in space group R-3m, lies 95 meV per atom below the crystal."]}, "run_times": {"this_property": ["Our DFT code, r²SCAN single point (4 atoms, 196 k-points): 5 s on 4 vCPUs (Intel Xeon).", "Our DFT code, HSE06 single point (4 atoms, 256 k-points): 11 s on 16 vCPUs (Intel Xeon).", "Our DFT code, r²SCAN single point with band energies (4 atoms, 432 k-points, bands at 4 k-points): 5 s on 4 vCPUs (Intel Xeon).", "Our DFT code, r²SCAN DFPT Γ-point phonons, permittivity and Born charges with their ground state (4 atoms, 500 k-points, further k-points of its own for the field's response): 18 s on 16 vCPUs (Intel Xeon).", "pydefect, finite-size charge corrections, 14 runs: 2 to 4 s each on 4 vCPUs, summing to 38 s.", "Our DFT code, r²SCAN single point, 4 runs (1 k-point): from 18 s (64 atoms) to 79 s (65 atoms, spin-polarised, charged cell) on 4 vCPUs (Intel Xeon), summing to 2.9 min.", "Its runs, timed or not, include those on the perfect crystal, and any on an element, but not those behind its hull of competing phases."]}}